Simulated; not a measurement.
{"formula": "CaCu4P2", "space_group": "P4_2/mnm", "property": "vacancy", "of": {"defect": "P vacancy", "charge": 0}, "method": {"name": "r²SCAN supercell, relaxed in a fixed cell", "program": "dft", "known_error": "In 25 pure metals the vacancy's energy was 0.3 eV from the measured one on average and up to 1.1 eV off; no alloy or metallic compound was checked, and of magnetic compounds only two oxides, whose O vacancies were 0.3 and 0.9 eV too high."}, "notes": ["It is in a supercell of 56 atoms that repeats every 10.3 Å.", "In the compound the chemical potential of P is at most its element's, and wherever it is lower, the vacancy costs less by as much."], "caution": "Some of these results are doubtful; see the notes after them.", "structure": {"cell": {"a": 7.256, "c": 3.769}, "sites": [["Ca", "2a", 0, 0, 0], ["Cu", "8i", 0.1639, 0.5834, 0], ["P", "4f", 0.2805, 0.2805, 0]], "relaxed_in": "r²SCAN", "starting_structure": "a calculated one from the Materials Project"}, "values": {"formation_energy_with_its_atom_put_in_its_element_eV": 2.26, "the_same_with_no_atom_moved_eV": 2.48, "element_as": "black P (space group Cmce; measured enthalpies usually start from red P or else from white P, which lies higher)", "change_of_net_moment_muB": 0.0}, "ground_state": {"method": "r²SCAN", "program": "dft", "energy_above_hull_meV_per_atom": 0, "magnetic_order": "none"}, "notes_on_the_results": {"notes": ["The energy with no atom moved is rough, since it adds the gain by relaxing as found on the relaxation's coarser k-points.", "Relaxing moves the nearest atoms: 6 Cu by under 0.01 Å on average.", "The final run's finer k-points lowered the vacancy's energy by 0.08 eV, which is included. A learned potential (PET-OMat) gave DFT its first guess, and found no other low minimum by pushing the atoms around this vacancy.", "The remaining notes are on the crystal's structure and ground state.", "Learned potentials relaxed some other structures of this formula and put them higher, and DFT didn't calculate them, so one may still be lower."]}, "run_times": {"this_property": ["The learned potential PET-OMat, relaxations of a supercell with a vacancy (55 atoms, 1 defect position): 40 s on 16 vCPUs (AMD EPYC).", "r²SCAN relaxation in a fixed cell, 2 runs (3×3×3 k-mesh, 4 steps): 36 s (55 atoms) and 36 s (56 atoms) on 16 vCPUs (AMD EPYC).", "r²SCAN single point, 5 runs: from 12 s (14 atoms, 800 k-points) to 2.2 min (55 atoms, 200 k-points) on 16 vCPUs (AMD EPYC), summing to 4.9 min.", "r²SCAN single point (14 atoms, 108 k-points): 12 s on 4 vCPUs (AMD EPYC).", "Together these used 1.8 vCPU-hours.", "Its runs, timed or not, include those on the perfect crystal, but not any shared ones behind its element's energy."]}}